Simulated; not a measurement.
{"formula": "NiFe(PO4)2", "space_group": "R3", "property": "orbital make-up of the electronic states", "method": {"name": "r²SCAN+U (U = 2.4 eV on Ni and 2.5 eV on Fe), with Löwdin's projections of the states", "program": "our DFT code", "known_error": "In our tests on eleven compounds of Cr to Ni, VASP's U, which acts on other orbitals than our DFT code's, gave the d states 1 to 9 points more of the valence edge, in one made the lowest empty state another band's, and moved the d states' centre up by up to 0.4 eV and the anion's p down by up to 0.6 in the five where those were compared, while another choice of orbitals often changes a share by 10 to 60% of itself."}, "notes": ["Our DFT code projects the states on free atoms' orbitals, made orthogonal by Löwdin's method, and our own script averages over energy, so counts and shares are approximate.", "A shell's centre is the mean energy of the middle 80% of its filled states, over all its element's atoms, and its marks are the means around their 10% and 90% points. Its count includes its share of the bonds, so a formally empty shell has one too.", "What a shell has below the lowest energy that is counted, as in the 2s bands of N, O and F, is left out, so its count can be short.", "Energies are from the valence-band top, and states are counted down to −12 eV. A shell may have gaps between its marks, so its centre is a mean and needn't be a level. Weight in a distant band can pull a mark far out, and the centre too.", "The U lowers the filled states of the shell that it acts on and raises the empty ones, so these figures depend on its size.", "The shares of the highest filled and the lowest empty state are means over any states that are degenerate with them. Those within 0.3 eV can differ, since a flatter band nearby can outweigh that state.", "The rest of the states lies in shells that aren't named, such as most elements' outer s, or in no orbital, as between the atoms. Most metals' empty p shells aren't projected on, so their neighbours' counts and shares take in part of that weight.", "The remaining notes are on the crystal's structure and ground state.", "In our tests on oxides, the gap in r²SCAN with a U missed measured ones by 0.5 eV on average, and was about as often too wide as too narrow.", "r²SCAN+U can choose the wrong magnetic order, or give one to a crystal that really has none."], "caution": "The crystal's structure or ground state is in some doubt; see the notes after the results.", "values": {"filled_shells": {"Ni 3d": {"electrons_per_atom": 8.1, "centre_eV": -2.57, "lower_mark_eV": -5.2, "upper_mark_eV": -1.0}, "Fe 3d": {"electrons_per_atom": 5.6, "centre_eV": -5.68, "lower_mark_eV": -7.8, "upper_mark_eV": -1.8}, "P 3p": {"electrons_per_atom": 1.0, "centre_eV": -5.1, "lower_mark_eV": -7.0, "upper_mark_eV": -2.2}, "O 2p": {"electrons_per_atom": 5.0, "centre_eV": -2.99, "lower_mark_eV": -6.9, "upper_mark_eV": -0.5}}, "shares_within_0.3_eV_of_the_valence_band_top_percent": {"O 2p": 89, "Ni 3d": 7, "Fe 3d": 3, "the rest": 2}, "shares_within_0.3_eV_of_the_conduction_band_bottom_percent": {"O 2p": 92, "Fe 3d": 2, "Ni 3d": 2, "P 3p": 1, "the rest": 3}, "shares_of_the_highest_filled_state_percent": {"O 2p": 98, "the rest": 1}, "shares_of_the_lowest_empty_state_percent": {"O 2p": 93, "Fe 3d": 1, "Ni 3d": 1, "P 3p": 1, "the rest": 4}}, "structure": {"cell": {"a": 8.505, "c": 20.377}, "sites": [["Ni", "3a", 0, 0, 0], ["Ni", "3a", 0, 0, 0.1393], ["Ni", "3a", 0, 0, 0.499], ["Fe", "3a", 0, 0, 0.3576], ["Fe", "3a", 0, 0, 0.6413], ["Fe", "3a", 0, 0, 0.8559], ["P", "9b", 0.0028, 0.702, 0.7476], ["P", "9b", 0.0365, 0.368, 0.9168], ["O", "9b", -0.007, 0.1702, 0.9248], ["O", "9b", 0.0021, 0.1966, 0.3104], ["O", "9b", 0.0404, 0.8459, 0.4278], ["O", "9b", 0.0425, 0.8258, 0.8089], ["O", "9b", 0.1378, 0.6682, 0.354], ["O", "9b", 0.1577, 0.4489, 0.8549], ["O", "9b", 0.1534, 0.6551, 0.7387], ["O", "9b", 0.1783, 0.473, 0.2373]], "relaxed_in": "r²SCAN+U (U = 2.4 eV on Ni and 2.5 eV on Fe)", "starting_structure": "a calculated one from the Alexandria database"}, "ground_state": {"method": "r²SCAN+U", "program": "our DFT code", "energy_above_hull_meV_per_atom": 93, "magnetic_order": "antiferromagnetic"}, "notes_on_the_results": {"notes": ["The remaining notes are on the crystal's structure and ground state.", "The electrons with a U may settle in several states, and this is the lowest that a search found in this cell."]}, "run_times": {"this_property": ["Our DFT code, r²SCAN+U single point with density of states (72 atoms, 4×4×4 k-mesh, 8×8×8 k-mesh for the density of states, spin-polarised): 18 min on 16 vCPUs (AMD EPYC)."]}}